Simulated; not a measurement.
{"formula": "NaAcOSe", "space_group": "P4/nmm", "property": "effective masses", "method": {"name": "r²SCAN without spin–orbit coupling or phonons, as the bare bands' conductivity masses, averaged over each edge's carriers at 300 K", "program": "The DFT code and BoltzTraP2 26.3.1", "known_error": "In our tests against HSE06 with spin–orbit coupling, r²SCAN's mean masses were 8% off for the electrons of 12 semiconductors and 13% off for the holes of nine, which were mostly too light."}, "notes": ["A carrier's mass is the harmonic mean over directions.", "The distance to the next band is the least at one k-point, among the states within 0.1 eV of the edge.", "Spin–orbit coupling on its heavy atoms can change the masses markedly.", "The remaining notes are on the crystal's structure and ground state.", "The gap in r²SCAN is typically 20 to 30% too narrow, by our tests.", "With spin–orbit coupling a gap in r²SCAN is usually too narrow, so it needn't be nearer the real one than the gap without."], "values": {"electron_mass_mₑ": 0.28, "electron_masses_by_direction_mₑ": {"in the ab plane": 0.26, "along c": 0.33}, "electron_density_of_states_mass_mₑ": 0.27, "effective_density_of_conduction_states_at_300_K_per_cm3": 3.6e+18, "conduction_bottom_at": "Γ", "distance_to_the_next_conduction_band_eV": 0.18, "hole_mass_mₑ": 1.1, "hole_masses_by_direction_mₑ": {"in the ab plane": 0.89, "along c": 2.5}, "hole_density_of_states_mass_mₑ": 3.5, "effective_density_of_valence_states_at_300_K_per_cm3": 1.7e+20, "valence_top_at": "Γ", "distance_to_the_next_valence_band_eV": 0.0}, "structure": {"origin_choice": 2, "cell": {"a": 4.296, "c": 9.886}, "sites": [["Na", "2a", 0.75, 0.25, 0], ["Ac", "2c", 0.25, 0.25, 0.374], ["O", "2b", 0.75, 0.25, 0.5], ["Se", "2c", 0.25, 0.25, 0.8103]], "relaxed_in": "r²SCAN", "starting_structure": "a calculated one from the Alexandria database"}, "ground_state": {"method": "r²SCAN", "program": "dft", "energy_above_hull_meV_per_atom": 16, "magnetic_order": "none"}, "notes_on_the_results": {"notes": ["Two bands meet at the valence top, to within 5 meV."]}, "run_times": {"this_property": ["r²SCAN single point with band energies, 3 runs (8 atoms, 64 k-points): from 12 s (bands at 1 k-point) to 56 s (bands at 124 k-points) on 4 vCPUs (Intel Xeon), summing to 98 s.", "r²SCAN single point with band energies, 4 runs (8 atoms, 64 k-points): from 8 s (bands at 247 k-points) to 28 s (bands at 320 k-points) on 16 vCPUs, summing to 67 s.", "BoltzTraP2, band interpolation and Boltzmann transport (8 atoms, 7 bands, 614 irreducible k-points): 19 s on 4 vCPUs (AMD EPYC).", "Together these used 26 vCPU-minutes."]}}